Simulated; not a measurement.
{"formula": "Sr2CuO2(CO3)", "space_group": "I4/m", "property": "refractive index and optical absorption", "method": {"name": "r²SCAN by independent particles, moved to HSE06's gap, without excitons, local fields, phonons or spin–orbit coupling", "program": "dft", "known_error": "We have no test on magnets, and in our tests on 54 other crystals with direct gaps over 1.2 eV, it missed the refractive index measured below the gap by 3% on average."}, "notes": ["The onsets share the error of HSE06's gap. In our tests on nine magnetic oxides of copper, HSE06's gap was always wider than the measured one, by 1.4 eV on average.", "The remaining notes are on the crystal's structure and ground state.", "r²SCAN can choose the wrong magnetic order, or give one to a crystal that really has none."], "caution": "Some of these results are doubtful; see the notes after them.", "values": {"refractive_index_at_long_wavelengths": 1.94, "electronic_permittivity": 3.78, "refractive_index_at_589_nm": 2.05, "refractive_index_at_589_nm_by_polarisation": {"across c": 2.17, "along c": 1.78}, "birefringence_at_long_wavelengths": 0.269, "birefringence_at_589_nm": 0.395, "abbe_number": 9.4, "onset_of_direct_absorption_at_1_per_μm_eV": 3.4, "onset_above_band_gap_eV": 0.64, "onset_of_direct_absorption_at_10_per_μm_eV": 3.43, "direct_absorption_at_589_nm_per_μm": 0, "efficiency_of_an_ideal_solar_cell_0.5_μm_thick_by_direct_absorption_percent": 1.3}, "structure": {"cell": {"a": 7.788, "c": 15.052}, "sites": [["Sr", "4e", 0, 0, 0.1285], ["Sr", "4e", 0, 0, 0.3518], ["Sr", "8g", 0, 0.5, 0.1357], ["Cu", "8f", 0.25, 0.25, 0.25], ["C", "8h", 0.2448, 0.2641, 0], ["O", "8h", 0.0784, 0.2659, 0], ["O", "16i", 0.0001, 0.2499, 0.2397], ["O", "16i", 0.1744, 0.2368, 0.4258]], "relaxed_in": "r²SCAN", "starting_structure": "a calculated one from the Alexandria database"}, "ground_state": {"method": "r²SCAN", "program": "dft", "energy_above_hull_meV_per_atom": 23, "magnetic_order": "antiferromagnetic"}, "notes_on_the_results": {"notes": ["Every transition is moved up by 2.15 eV, which makes the least direct gap 3.40 eV, as in HSE06. The band gap in HSE06 is 2.76 eV, and without phonons nothing is absorbed between the two.", "The transition across r²SCAN's least direct gap, at Γ, is forbidden or nearly so: its Kane energy 2|p|²/m is under 0.01 eV. The first transition at that point whose mean Kane energy is 1 eV or more lies 2.81 eV higher. But absorption is strong just above that gap, so the transition across the least direct gap doesn't describe the edge.", "Some polarisation reaches 1 per μm at 3.40 eV, and at 4.54 eV all of them do, a spread of 1.13 eV. By axis, it is first reached at 3.40 eV across c and 4.54 eV along c.", "Up to 10 eV, the mean ε₂, smoothed by 0.1 eV, has peaks of 8.5 at 3.6 eV, 1.3 at 4.6 eV and 0.87 at 5.3 eV.", "Sunlight (AM1.5G) offers 3.4 mA/cm² above the band gap of 2.76 eV, of which a film 500 nm thick on a mirror, with no reflection at its front, absorbs 0.6 by direct transitions. With only the radiative loss of a perfect absorber with that gap, a film's efficiency would be 1.3%. With so indirect a gap a real film also absorbs with a phonon's help, as silicon does, and could be far more efficient. That is as uncertain as the absorption near the edge.", "The shift exceeds the gap that it corrects, so the strength of the absorption near the edge is uncertain. Where that absorption is strong, the index is uncertain too, even at long wavelengths. In a magnet one shift for all transitions is crude, and those within an ion's own shell, which colour many such crystals, are missing. Local fields, which are strong in a molecule or a molecular ion, would lower the index most along its bonds, and can halve the birefringence, though they hardly changed a carbonate's.", "The remaining notes are on the crystal's structure and ground state.", "Without a U, the gap in r²SCAN of a compound with moments on an open d shell can be several times too narrow."]}, "run_times": {"this_property": ["HSE06 single point with band energies (36 atoms, 16 k-points, bands at 1 k-point, spin-polarised): 44 s on 16 vCPUs (AMD EPYC).", "r²SCAN single point with independent-particle optics (36 atoms, 5×5×5 k-mesh, 287 bands, k·p interpolation between the k-points, spin-polarised): 6.5 min on 16 vCPUs (Intel Xeon).", "r²SCAN single point with independent-particle optics (36 atoms, 5×5×5 k-mesh, 1 k-point for the optics, 86 empty bands, spin-polarised): 2.2 min on 16 vCPUs (Intel Xeon).", "Together these used 2.5 vCPU-hours."]}}